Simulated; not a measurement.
{"formula": "ScTi2Al5", "space_group": "I4/mmm", "property": "magnetic ground state among collinear orders", "method": {"name": "r²SCAN", "program": "dft", "known_error": "On metals with no moment on V to Ni or in an f shell in our tests, it told rightly whether a magnet has a net moment or is an antiferromagnet in 4 of 7, gave moments to 7 of 18 that have no magnetic order, and made weak magnets' moments several times too large. Its competing phases and elements may have used any of our builds. Put on one zero, their energies agreed within 0.13 meV per atom in nine of ten, but about one magnetic run in fifty ended in another state."}, "structure": {"cell": {"a": 4.003, "c": 16.61}, "sites": [["Sc", "2a", 0, 0, 0], ["Ti", "4e", 0, 0, 0.2429], ["Al", "2b", 0, 0, 0.5], ["Al", "8g", 0, 0.5, 0.1289]], "relaxed_in": "r²SCAN", "starting_structure": "a calculated one from the Alexandria database"}, "values": {"magnetic_order": "none", "kind_of_order_is_decided_in_this_method": true, "net_moment_μB_per_formula_unit": 0.0}, "ground_state": {"method": "r²SCAN", "program": "dft", "energy_above_hull_meV_per_atom": 22}, "notes_on_the_results": {"notes": ["Weak moments appear on a coarse mesh of k-points, but the finest leaves only a net 0.11 μB in its cell of 8 atoms, which counts as a trace."]}}